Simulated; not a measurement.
{"formula": "K2H2P2O6·H2O", "space_group": "P2_1/c", "property": "Bader charges", "method": {"name": "r²SCAN, with Bader's analysis of the density", "program": "our DFT code", "known_error": "In our tests on over 100 crystals, our DFT code's and VASP's mean charges of an element differed by 0.01 e in the median, and by about 0.3 e at most, in perchlorates, where our DFT code's match a calculation with all the electrons."}, "notes": ["Sites are numbered by element in the order of the structure's list, and are given only where an element's atoms differ by 0.05 e or more.", "A Bader charge is not an oxidation state: in a salt it's usually smaller, and in an alloy it also counts how the atoms share the space.", "Our own script averages the atoms' charges, and gives any maximum of the density on a bond between two like atoms of a non-metal or metalloid to those atoms.", "The remaining notes are on the crystal's structure and ground state.", "The gap in r²SCAN is typically 20 to 30% too narrow, by our tests."], "values": {"mean_charges_e": {"K": 0.89, "H": 0.64, "P": 3.02, "O": -1.49}, "charges_of_unlike_sites_e": {"H1": 0.63, "H2": 0.61, "H3": 0.66, "H4": 0.67, "O1": -1.26, "O2": -1.56, "O3": -1.53, "O4": -1.47, "O5": -1.56, "O6": -1.48, "O7": -1.54}, "mean_basin_volumes_Å3": {"K": 20.4, "H": 1.6, "P": 5.7, "O": 18.9}}, "structure": {"cell": {"a": 10.052, "b": 7.667, "c": 14.04, "beta": 133.16}, "sites": [["K", "4e", 0.0016, 0.0074, 0.2263], ["K", "4e", 0.4661, 0.7236, 0.3933], ["H", "4e", 0.0893, 0.6919, 0.1152], ["H", "4e", 0.1164, 0.2201, 0.483], ["H", "4e", 0.2898, 0.5082, 0.6422], ["H", "4e", 0.3004, 0.0404, 0.6525], ["P", "4e", 0.3291, 0.7426, 0.5721], ["P", "4e", 0.3731, 0.2473, 0.2911], ["O", "4e", 0.011, 0.215, 0.3898], ["O", "4e", 0.2461, 0.7083, 0.9377], ["O", "4e", 0.2782, 0.6528, 0.1356], ["O", "4e", 0.2823, 0.9572, 0.069], ["O", "4e", 0.3112, 0.1406, 0.8424], ["O", "4e", 0.3126, 0.1735, 0.6608], ["O", "4e", 0.3155, 0.0575, 0.2617]], "relaxed_in": "r²SCAN", "starting_structure": "a measured one from the Crystallography Open Database"}, "ground_state": {"method": "r²SCAN", "program": "our DFT code", "energy_above_hull_meV_per_atom": 52, "magnetic_order": "none"}, "notes_on_the_results": {"notes": ["The basins leave out 3% of the cell, where the density is under 0.001 electrons per bohr³."]}, "run_times": {"this_property": ["Our DFT code, r²SCAN single point with Bader charges (60 atoms, 54 k-points): 49 s on 16 vCPUs (AMD EPYC)."]}}